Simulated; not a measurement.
{"formula": "LaYMo2O8", "space_group": "I-4", "property": "lattice thermal conductivity", "of": {"temperature_K": 300}, "method": {"name": "harmonic phonons by finite displacements in r²SCAN+U", "program": "Our DFT code for the forces and phonopy 4.13 for the interpolation, with our own scripts for the force constants and sums", "known_error": "In our tests of r²SCAN, 11 of 136 crystals with a measured structure had an imaginary mode, and in 7 crystals whose lowest mode was at 20i to 73i cm⁻¹, VASP's lay within 9 cm⁻¹ of it."}, "notes": ["Its magnetic state has less symmetry than its space group, as has any distortion that comes with it, which can split modes, and where it makes two kinds of one named point, the softer is listed.", "Wavevectors q are in the reciprocal axes of the conventional cell.", "The remaining notes are on the crystal's structure and ground state.", "The gap in r²SCAN+U may be too narrow, but a U on Mo or W can also open a gap in a crystal that is really a metal.", "r²SCAN+U can choose the wrong magnetic order, or give one to a crystal that really has none.", "A U can give moments to a compound with one d electron that really has none, as it does the metal SrVO₃, and VO₂, whose ions really pair."], "values": {"conductivity_W_per_m_K": null}, "structure": {"cell": {"a": 5.304, "c": 11.351}, "sites": [["La", "2a", 0, 0, 0], ["Y", "2c", 0, 0.5, 0.25], ["Mo", "2b", 0, 0, 0.5], ["Mo", "2d", 0, 0.5, 0.75], ["O", "8g", 0.1529, 0.2577, 0.4166], ["O", "8g", 0.1742, 0.7509, 0.8281]], "relaxed_in": "r²SCAN+U (U = 2.7 eV on Mo)", "starting_structure": "a calculated one from the Alexandria database"}, "ground_state": {"method": "r²SCAN+U", "program": "our DFT code", "energy_above_hull_meV_per_atom": 35, "magnetic_order": "antiferromagnetic"}, "notes_on_the_results": {"notes": ["No conductivity was calculated, since the Boltzmann equation needs every phonon to be real.", "There are imaginary modes at 4 of the 8 wavevectors that were calculated. The lowest calculated mode is 50i cm⁻¹ at q = (1/2, 0, 1/2). It has 53% of its kinetic energy on Mo, 26% on O and 16% on La. So the crystal would distort at 0 K, unless zero-point motion prevents it. Heat can make such a structure stable, which harmonic phonons can't show. The interpolation between the waves goes down to 63i cm⁻¹, which may be its own error."]}, "run_times": {"this_property": ["Our DFT code, r²SCAN+U single point, 325 runs (spin-polarised): from 23 s (24 atoms, 96 k-points) to 2.8 min (48 atoms, 48 k-points) on 16 vCPUs, summing to 5.1 h.", "Our DFT code, PBEsol+U single point, 4 runs (24 atoms, spin-polarised): from 19 s (24 k-points, light settings) to 32 s (32 k-points) on 4 vCPUs (Intel Xeon), summing to 91 s.", "Our DFT code, PBEsol+U single point (24 atoms, 140 k-points, spin-polarised): 29 s on 16 vCPUs (AMD EPYC).", "Our DFT code, PBEsol+U search for the lowest filling of the orbitals, 2 runs (24 atoms, 12 k-points, spin-polarised, light settings): 45 s to 2.6 min each on 4 vCPUs (Intel Xeon).", "Our DFT code, PBEsol+U relaxation, 2 runs (24 atoms, 32 k-points, spin-polarised): 12 s (2 steps) and 31 s (11 steps) on 16 vCPUs (AMD EPYC).", "Our DFT code, PBEsol+U single point with band energies, 3 runs (24 atoms, 140 k-points, spin-polarised): from 29 s (bands at 30 k-points) to 51 s (bands at 132 k-points) on 16 vCPUs (AMD EPYC), summing to 2.0 min.", "Our DFT code, PBEsol+U DFPT permittivity and Born charges with their ground state (24 atoms, 90 k-points, further k-points of its own for the field's response, spin-polarised): 2.4 min on 16 vCPUs (AMD EPYC).", "phonopy, phonon spectrum and thermal properties from given force constants (12 atoms): 5 s on 4 vCPUs (AMD EPYC).", "phonopy, phonon density of states from given force constants (12 atoms): 4 s on 4 vCPUs (AMD EPYC).", "Together these used 83 vCPU-hours."]}}